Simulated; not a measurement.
{"material": "amorphous HfAl₂O₅", "defect": "O vacancy", "method": "These results are calculated by density functional theory, in the hybrid HSE06 unless a key names another functional. The film is modelled by 6 periodic cells, with no surface, which were chosen from 8 for a low energy and a wide gap. First the learned potential PET-MAD-S 1.6 quenched them from the melt at about 70 K/ps, with springs to keep hot anions from pairing. r²SCAN then aged each by keeping whichever of over 100 local disturbances lowered it, and r²SCAN+rVV10 relaxed it to zero stress. Plain r²SCAN then relaxed its atoms once more. Each site is a random O atom of a cell. The film only relaxes about the defect, and isn't melted or annealed with it. The search can move the defect by a bond or more, and to another place at each charge. Our plane-wave PAW DFT code relaxed each charge at fixed volume and spin, first in r²SCAN (500 eV) from distorted starts and from the neighbouring charges' structures, and then in HSE06 (450 eV) from the best of those, at the k-point (¼, ¼, ¼), with Γ too for the band edges. Spin–orbit coupling and zero-point motion are left out. Charged cells have Kumagai and Oba's correction, and vertical levels that of Gake et al., both in our own code, with the film's dielectric constants from perturbation theory in r²SCAN, at Γ in one to three of its cells.", "known_error": "In our tests, mostly on vacancies, H and main-group guests in oxides and nitrides, a site's thermodynamic level in HSE06 moved by 0.05 eV in VASP at the same structures (root mean square), by 0.2 in a cell four times as large, and by 0.2 with 60% more starts, which moved a mean of six sites by 0.1. Most hardly moved, and a few by 1 eV or more. Those starts moved HSE06's vertical levels by 0.4 eV, and formation energies in both HSE06 and r²SCAN by 0.2, apart from two sites in Si₃N₄. Where we compared them, HSE06's gaps of such cells lay from about 1.5 eV under measured ones (SiO₂ and AlN) to about 1 over (Nb₂O₅), so whether a level near an edge is in a real film's gap isn't settled.", "check_against_measurements": "In HSE06, eleven vertical levels in amorphous oxides were 0.9 eV from measured absorption, photoemission and detrapping energies (root mean square), which misses our bar of 0.6, though an absorption also has the attraction that these leave out. The error in a change was 1.2 eV, against 2.1 for predicting none. HSE06's thermodynamic levels in two silicate glasses failed against redox potentials in melts: under 80% of pairs were in order, and changes were worse than predicting none. A melt compensates each charge and these cells don't, and the errors follow the defect's charge, by about 1 eV for each unit.", "definitions": "A level is the Fermi level at which two relaxed charges are equal in energy, whatever barrier lies between them. A vertical level keeps the atoms of its first charge, and has no attraction between electron and hole. Each method's edges are its own highest filled and lowest empty levels of the same cell with nothing added. They can be tail states, and they and the film's own traps can lie on the miscoordinated atoms that a fast quench leaves. U is the level at which a charge gains an electron less that at which it loses one. It is given only at sites where every carrier is on or beside the defect, so its mean needn't be the difference of the mean levels. A carrier counts as spread if under about half of it lies in a sphere of 15 atoms' volume. So small a cell can't hold a shallow, hydrogen-like state. A state with no unpaired electron is spin-restricted. Each method has its own state of each charge, which is the lowest that it found, except that one with a spread carrier has to be 0.7 eV lower to count, and one with a carrier trapped elsewhere 0.5 eV. Charges that weren't tried can be lower, as the film itself can trap further carriers. A bond is any contact within 0.45 Å of the covalent radii's sum that no third atom bridges at over 80°. Formation energies have the Fermi level at the method's own valence edge, and exchange atoms with O₂ molecules. They leave out what the glass itself gained, where undoing the defect shows a gain. That as first relaxed is of the vacancy where it was made, with no search. An atom's spin or share is that in its Voronoi cell.", "charges_tried": ["+2", "+1", "0", "−1", "−2"], "site": "1 of 12", "place_angstrom": [4.9, 4.82, 10.82], "bonds_of_the_O_that_was_there_in_r2scan": "Al at 1.80, Al at 1.87, Al at 1.90 Å", "the_host_cells_atoms_by_number_of_bonds_in_r2scan": {"Al": {"4": 7, "5": 19, "6": 2}, "Hf": {"5": 1, "6": 4, "7": 8, "8": 1}, "O": {"2": 2, "3": 48, "4": 20}}, "structure_before_relaxing_made_from_the_r2scan_host": {"lattice_angstrom": [[10.701, 0.429, -0.087], [0.432, 10.55, 0.058], [-0.091, 0.06, 11.03]], "positions_angstrom": {"Al1": [8.18, 1.33, 3.96], "Al2": [1.84, 8.14, 5.42], "Al3": [6.03, 7.65, 1.26], "Al4": [7.5, 6.1, 3.25], "Al5": [4.05, 1.26, 1.24], "Al6": [1.04, 1.0, 4.58], "Al7": [5.02, 3.07, 10.17], "Al8": [5.67, 1.06, 7.17], "Al9": [3.54, 5.79, 11.49], "Al10": [9.41, 4.62, 0.32], "Al11": [4.93, 4.91, 3.36], "Al12": [7.87, 7.43, 9.69], "Al13": [9.04, 1.75, 6.68], "Al14": [6.92, 3.25, 7.72], "Al15": [5.75, 8.58, 8.24], "Al16": [3.57, 0.97, 8.9], "Al17": [7.53, 7.32, 6.59], "Al18": [1.52, 2.68, 6.97], "Al19": [4.56, 9.72, 5.93], "Al20": [3.55, 9.8, 3.42], "Al21": [8.38, 9.15, 2.15], "Al22": [6.75, 5.09, 10.49], "Al23": [5.56, 7.41, 4.66], "Al24": [1.27, 4.99, 5.55], "Al25": [7.17, 3.0, 2.05], "Al26": [10.53, 2.21, 2.16], "Al27": [9.54, 9.46, 4.95], "Al28": [5.02, 1.67, 4.08], "Hf29": [1.59, 10.29, 7.63], "Hf30": [3.28, 8.94, -0.15], "Hf31": [6.68, 10.73, 10.71], "Hf32": [8.6, 4.65, 5.59], "Hf33": [10.26, 10.85, 10.45], "Hf34": [10.01, 4.77, 8.39], "Hf35": [0.98, 8.99, 2.26], "Hf36": [10.34, 6.63, 2.71], "Hf37": [1.98, 3.88, 2.41], "Hf38": [4.54, 4.37, 6.23], "Hf39": [2.85, 7.07, 8.22], "Hf40": [10.35, 7.93, 7.48], "Hf41": [1.39, 2.87, 10.62], "Hf42": [0.49, 6.99, 10.68], "O43": [7.77, 4.12, 0.75], "O44": [2.21, -0.12, 9.38], "O45": [5.91, 6.91, 2.87], "O46": [2.28, 8.47, 3.8], "O47": [3.92, 5.57, 7.66], "O48": [8.78, 2.19, 2.43], "O49": [4.36, 7.45, 0.81], "O50": [1.09, 3.23, 8.57], "O51": [11.25, 6.41, 8.71], "O52": [6.91, 9.18, 9.52], "O53": [6.84, 9.27, 1.28], "O54": [7.34, 1.5, 7.35], "O55": [7.25, 6.62, 4.98], "O56": [9.96, 6.26, 0.68], "O57": [0.4, 1.39, 6.24], "O58": [1.22, 8.4, 8.51], "O59": [2.63, 2.28, 1.32], "O60": [0.47, 9.01, 6.15], "O61": [5.11, 2.75, 7.21], "O62": [5.61, 2.14, 0.77], "O63": [2.95, 10.68, 4.95], "O64": [8.56, 2.8, 5.08], "O65": [6.7, 4.52, 6.45], "O66": [4.15, 0.7, 2.89], "O67": [4.6, 5.9, 4.83], "O68": [1.1, 2.42, 3.57], "O69": [1.18, 7.02, 1.69], "O70": [2.02, 4.62, 0.33], "O71": [8.42, 10.05, 3.61], "O72": [3.07, 8.68, 6.64], "O73": [6.48, 3.74, 9.33], "O74": [4.26, 8.16, 9.1], "O75": [5.04, 10.22, 7.71], "O76": [9.79, 9.53, 1.17], "O77": [8.03, 0.95, 10.65], "O78": [5.19, 0.65, 5.5], "O79": [3.66, 5.06, 2.17], "O80": [6.91, 6.78, 0.01], "O81": [4.58, 10.53, 11.15], "O82": [8.78, 3.42, 7.53], "O83": [1.17, 5.21, 3.82], "O84": [10.11, 3.74, 10.13], "O85": [3.32, 2.5, 9.88], "O86": [9.06, 6.25, 7.04], "O87": [5.36, 1.34, 9.22], "O88": [10.69, 4.52, 6.23], "O89": [0.11, 0.19, 3.27], "O90": [10.96, 1.52, 0.46], "O91": [6.58, 1.87, 3.36], "O92": [1.4, 6.61, 6.29], "O93": [8.47, 5.59, 9.7], "O94": [8.94, 0.54, 5.42], "O95": [8.76, 8.59, 6.32], "O96": [2.52, 6.86, 10.29], "O97": [2.85, 9.69, 1.76], "O98": [2.57, 1.3, 7.43], "O99": [10.47, 8.35, 3.78], "O100": [6.9, 7.16, 8.23], "O101": [4.43, 3.36, 4.22], "O102": [6.62, 4.52, 2.99], "O103": [9.51, 8.24, 9.44], "O104": [2.5, 3.84, 6.05], "O105": [8.4, 7.4, 2.43], "O106": [5.84, 8.25, 6.37], "O107": [10.1, 0.73, 8.36], "O108": [1.08, 8.97, 11.05], "O109": [10.76, 3.94, 1.51], "O110": [9.09, 5.32, 3.73], "O111": [4.79, 8.92, 4.29]}}, "gap_in_hse06_ev": 5.98, "gap_in_r2scan_ev": 4.72, "levels": [{"charges": "+2/+1", "above_valence_edge_in_hse06_ev": 4.31, "below_conduction_edge_in_hse06_ev": 1.66, "above_valence_edge_in_r2scan_ev": 3.41}, {"charges": "+1/0", "above_valence_edge_in_hse06_ev": 4.23, "below_conduction_edge_in_hse06_ev": 1.75, "above_valence_edge_in_r2scan_ev": 3.38}, {"charges": "0/−1", "above_valence_edge_in_hse06_ev": 5.11, "below_conduction_edge_in_hse06_ev": 0.87, "above_valence_edge_in_r2scan_ev": 4.22}, {"charges": "−1/−2", "above_valence_edge_in_hse06_ev": 4.75, "below_conduction_edge_in_hse06_ev": 1.23, "above_valence_edge_in_r2scan_ev": 3.92}, {"charges": "+2/0", "above_valence_edge_in_hse06_ev": 4.27, "below_conduction_edge_in_hse06_ev": 1.71, "above_valence_edge_in_r2scan_ev": 3.4}, {"charges": "0/−2", "above_valence_edge_in_hse06_ev": 4.93, "below_conduction_edge_in_hse06_ev": 1.05, "above_valence_edge_in_r2scan_ev": 4.07}], "vertical_levels": [{"from_charge": "+2", "to_charge": "+1", "above_valence_edge_in_hse06_ev": 5.82, "below_conduction_edge_in_hse06_ev": 0.16}, {"from_charge": "+1", "to_charge": "+2", "above_valence_edge_in_hse06_ev": 2.43, "below_conduction_edge_in_hse06_ev": 3.55}, {"from_charge": "+1", "to_charge": "0", "above_valence_edge_in_hse06_ev": 5.39, "below_conduction_edge_in_hse06_ev": 0.59}, {"from_charge": "0", "to_charge": "+1", "above_valence_edge_in_hse06_ev": 3.01, "below_conduction_edge_in_hse06_ev": 2.97}, {"from_charge": "0", "to_charge": "−1", "above_valence_edge_in_hse06_ev": 6.27, "below_conduction_edge_in_hse06_ev": -0.29, "notes_on_hse06": ["Here it lies within the conduction band."]}, {"from_charge": "−1", "to_charge": "0", "above_valence_edge_in_hse06_ev": 3.76, "below_conduction_edge_in_hse06_ev": 2.22}, {"from_charge": "−1", "to_charge": "−2", "above_valence_edge_in_hse06_ev": 6.58, "below_conduction_edge_in_hse06_ev": -0.6, "notes_on_hse06": ["Here it lies within the conduction band."]}, {"from_charge": "−2", "to_charge": "−1", "above_valence_edge_in_hse06_ev": 3.63, "below_conduction_edge_in_hse06_ev": 2.35}], "u_by_charge_in_hse06_ev": {"+1": -0.08, "0": 0.88, "−1": -0.36}, "neutral_formation_energy_as_first_relaxed_in_hse06_ev": 6.79, "neutral_formation_energy_as_first_relaxed_in_r2scan_ev": 7.07, "states_in_hse06": [{"charge": "+2", "unpaired_electrons": 0, "lowest_of_the_charges_tried_at_fermi_levels": "below 4.27 eV", "formation_energy_in_hse06_ev": -2.3, "formation_energy_in_r2scan_ev": -0.29, "correction_included_in_hse06_ev": 0.29, "O_atoms_that_moved_over_1.2_angstrom_and_may_have_moved_the_defect": 1, "unpaired_electrons_tried_in_either_method": [0], "starts": {"HSE06": 1, "r²SCAN": 8}, "largest_force_ev_per_angstrom": 0.048, "relaxed_positions_of_atoms_that_moved_over_0.15_angstrom": {"Al5": [4.05, 1.41, 1.21], "Al6": [1.0, 0.81, 4.61], "Al7": [5.11, 3.18, 10.25], "Al8": [5.82, 1.0, 6.81], "Al9": [3.81, 6.01, 11.48], "Al10": [9.62, 4.51, 0.52], "Al11": [4.87, 4.98, 3.19], "Al16": [3.95, 1.56, 8.4], "Al18": [1.44, 2.66, 6.84], "Al22": [6.94, 5.12, 10.51], "Al28": [4.96, 1.7, 3.91], "Hf30": [3.3, 9.17, -0.16], "Hf37": [2.12, 3.71, 2.71], "Hf41": [1.44, 2.25, 10.31], "O44": [1.76, 0.29, 9.62], "O49": [4.44, 7.64, 0.71], "O50": [1.0, 3.04, 8.47], "O59": [2.61, 2.47, 1.09], "O61": [4.93, 2.55, 7.17], "O62": [5.62, 2.27, 0.85], "O65": [6.65, 4.34, 6.46], "O68": [1.2, 2.24, 3.65], "O70": [5.16, 4.86, -0.13], "O74": [4.1, 8.31, 9.1], "O75": [5.15, 10.37, 7.63], "O78": [5.17, 0.62, 5.27], "O79": [3.54, 5.14, 2.0], "O84": [10.47, 3.91, 10.27], "O85": [3.4, 2.74, 9.69], "O87": [5.47, 1.51, 9.37], "O96": [2.49, 6.47, 10.35], "O101": [4.14, 3.34, 3.82], "O109": [10.85, 4.01, 1.78]}}, {"charge": "+1", "unpaired_electrons": 1, "carriers": "on or beside the defect", "formation_energy_in_hse06_ev": 2.02, "formation_energy_in_r2scan_ev": 3.12, "correction_included_in_hse06_ev": 0.05, "O_atoms_that_moved_over_1.2_angstrom_and_may_have_moved_the_defect": 1, "atoms_with_most_spin": [{"atom": "Hf41", "spin": 0.48, "from_where_the_vacancy_was_made_angstrom": 4.2, "bonds": "O at 2.06, O at 2.10, O at 2.12, O at 2.13, O at 2.21, O at 2.57 Å"}, {"atom": "Hf37", "spin": 0.11, "from_where_the_vacancy_was_made_angstrom": 4.2, "bonds": "O at 2.00, O at 2.03, O at 2.08, O at 2.09, O at 2.12, O at 2.81 Å"}], "unpaired_electrons_tried_in_either_method": [1], "starts": {"HSE06": 1, "r²SCAN": 20}, "largest_force_ev_per_angstrom": 0.015, "relaxed_positions_of_atoms_that_moved_over_0.15_angstrom": {"Al9": [3.79, 5.95, 11.5], "Hf37": [2.0, 3.77, 2.55], "Hf41": [1.34, 2.66, 10.58], "O70": [5.08, 4.79, -0.2], "O96": [2.51, 6.54, 10.37], "O101": [4.31, 3.37, 4.09], "O107": [10.2, 0.65, 8.48]}}, {"charge": "0", "unpaired_electrons": 0, "carriers": "on or beside the defect", "lowest_of_the_charges_tried_at_fermi_levels": "above 4.27 eV and below 4.93 eV", "formation_energy_in_hse06_ev": 6.25, "formation_energy_in_r2scan_ev": 6.5, "O_atoms_that_moved_over_1.2_angstrom_and_may_have_moved_the_defect": 1, "other_minima": [{"uncorrected_energy_over_this_in_hse06_ev": 0.54, "unpaired_electrons": 0}], "unpaired_electrons_tried_in_either_method": [0, 2], "starts": {"HSE06": 2, "r²SCAN": 29}, "largest_force_ev_per_angstrom": 0.036, "relaxed_positions_of_atoms_that_moved_over_0.15_angstrom": {"Al9": [3.71, 5.89, 11.5], "O70": [5.05, 4.78, -0.21]}}, {"charge": "−1", "unpaired_electrons": 1, "carriers": "on or beside the defect", "formation_energy_in_hse06_ev": 11.36, "formation_energy_in_r2scan_ev": 10.72, "correction_included_in_hse06_ev": 0.12, "O_atoms_that_moved_over_1.2_angstrom_and_may_have_moved_the_defect": 1, "atoms_with_most_spin": [{"atom": "Hf37", "spin": 0.45, "from_where_the_vacancy_was_made_angstrom": 4.1, "bonds": "O at 2.08, O at 2.10, O at 2.12, O at 2.14, O at 2.15 Å"}, {"atom": "Hf36", "spin": 0.24, "from_where_the_vacancy_was_made_angstrom": 6.3, "bonds": "O at 2.04, O at 2.06, O at 2.09, O at 2.12, O at 2.14, O at 2.15 Å"}], "unpaired_electrons_tried_in_either_method": [1], "starts": {"HSE06": 1, "r²SCAN": 31}, "largest_force_ev_per_angstrom": 0.02, "relaxed_positions_of_atoms_that_moved_over_0.15_angstrom": {"Al2": [1.62, 8.1, 5.31], "Al9": [3.73, 5.89, 11.48], "Al13": [8.97, 1.51, 7.07], "Al16": [3.51, 0.94, 9.16], "Al18": [1.73, 2.58, 7.07], "Al25": [7.36, 3.12, 2.23], "Al27": [9.57, 9.55, 5.07], "Hf33": [10.27, 10.7, 10.45], "Hf37": [1.84, 4.0, 2.39], "Hf42": [0.51, 6.78, 10.78], "O44": [2.05, -0.11, 9.43], "O52": [6.8, 9.14, 9.62], "O54": [7.25, 1.43, 7.48], "O57": [0.64, 1.37, 6.27], "O62": [5.49, 2.05, 0.62], "O64": [8.13, 2.93, 4.92], "O65": [6.7, 4.65, 6.57], "O70": [5.06, 4.77, -0.23], "O81": [4.45, 10.58, 10.98], "O83": [1.27, 5.28, 3.96], "O84": [10.01, 3.61, 10.03], "O90": [10.93, 1.33, 0.51], "O91": [6.57, 1.83, 3.2], "O94": [8.98, 0.71, 5.51], "O98": [2.75, 1.23, 7.54], "O99": [10.64, 8.37, 3.99], "O105": [8.5, 7.49, 2.52], "O109": [10.76, 3.72, 1.33]}}, {"charge": "−2", "unpaired_electrons": 0, "carriers": "on or beside the defect", "lowest_of_the_charges_tried_at_fermi_levels": "above 4.93 eV", "formation_energy_in_hse06_ev": 16.11, "formation_energy_in_r2scan_ev": 14.64, "correction_included_in_hse06_ev": 0.33, "O_atoms_that_moved_over_1.2_angstrom_and_may_have_moved_the_defect": 1, "shortest_new_or_shortened_unbridged_contacts_between_the_films_cations": ["Hf41–Hf42 at 3.20 Å"], "unpaired_electrons_tried_in_either_method": [0], "starts": {"HSE06": 1, "r²SCAN": 29}, "largest_force_ev_per_angstrom": 0.031, "relaxed_positions_of_atoms_that_moved_over_0.15_angstrom": {"Al9": [3.81, 5.86, 11.53], "Al10": [9.52, 4.41, 0.21], "Al13": [8.97, 1.52, 7.12], "Al15": [5.62, 8.5, 8.26], "Al16": [3.46, 1.01, 9.18], "Al18": [1.71, 2.62, 7.03], "Al22": [6.88, 5.03, 10.55], "Al25": [7.41, 3.11, 2.24], "Al26": [10.6, 2.01, 2.16], "Al27": [9.58, 9.58, 5.05], "Hf33": [10.27, 10.49, 10.43], "Hf39": [2.66, 6.94, 8.2], "Hf40": [10.24, 8.06, 7.64], "Hf41": [1.25, 3.05, 10.56], "Hf42": [0.73, 6.19, 10.93], "O43": [7.86, 3.99, 0.76], "O44": [2.02, -0.06, 9.44], "O48": [8.9, 2.19, 2.58], "O52": [6.66, 9.11, 9.66], "O54": [7.25, 1.43, 7.51], "O56": [9.92, 5.99, 0.97], "O57": [0.64, 1.38, 6.25], "O62": [5.5, 2.01, 0.62], "O64": [8.12, 2.97, 4.93], "O65": [6.69, 4.65, 6.6], "O69": [1.18, 6.95, 1.83], "O70": [5.15, 4.74, -0.14], "O74": [4.06, 8.15, 9.04], "O77": [8.05, 0.7, 10.57], "O81": [4.41, 10.61, 10.97], "O84": [9.93, 3.28, 9.97], "O85": [3.29, 2.67, 9.89], "O89": [0.18, 0.1, 3.4], "O90": [10.88, 0.98, 0.69], "O91": [6.58, 1.84, 3.2], "O94": [8.97, 0.73, 5.54], "O96": [2.66, 6.48, 10.29], "O98": [2.74, 1.28, 7.55], "O99": [10.53, 8.41, 3.93], "O103": [9.34, 8.42, 9.42], "O105": [8.38, 7.5, 2.56], "O106": [5.76, 8.12, 6.37], "O107": [10.04, 0.6, 8.28], "O108": [1.11, 8.67, 11.05], "O109": [10.85, 3.62, 1.29]}}]}